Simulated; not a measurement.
{"formula": "Gd2O3", "space_group": "C2/m", "property": "vacancy", "of": {"defect": "O vacancy", "site": ["O", "2a", 0, 0, 0], "charge": 0}, "method": {"name": "r²SCAN supercell, relaxed in a fixed cell", "program": "dft", "known_error": "In 25 pure metals the vacancy's energy was 0.3 eV from the measured one on average and up to 1.1 eV off, and O's in twelve oxides 0.8 eV and up to 1.9; no alloy or metallic compound was checked, and of magnetic compounds only two oxides, whose O vacancies were 0.3 and 0.9 eV too high."}, "notes": ["It is in an antiferromagnetic supercell of 120 atoms that repeats every 11.3 Å.", "In the compound the chemical potential of O is at most its element's, and wherever it is lower, the vacancy costs less by as much.", "Only the neutral defect was calculated, though in a crystal with a gap a charged one may cost less.", "An element's sites are numbered in the order in which the structure lists them.", "The remaining notes are on the crystal's structure and ground state.", "A real form can lie above another if it is made at high pressure or temperature. DFT can also misrank two forms, as r²SCAN puts rutile above anatase, and hcp Co above bcc.", "The gap in r²SCAN is typically 20 to 30% too narrow, by our tests.", "r²SCAN can choose the wrong magnetic order, or give one to a crystal that really has none."], "caution": "The crystal's structure or ground state is in some doubt; see the notes after the results.", "structure": {"cell": {"a": 14.123, "b": 3.563, "c": 8.756, "beta": 100.09}, "sites": [["Gd", "4i", 0.1349, 0, 0.4883], ["Gd", "4i", 0.1905, 0, 0.1377], ["Gd", "4i", 0.4669, 0, 0.1871], ["O", "2a", 0, 0, 0], ["O", "4i", 0.0281, 0, 0.6565], ["O", "4i", 0.2954, 0, 0.3754], ["O", "4i", 0.3249, 0, 0.0288], ["O", "4i", 0.3719, 0, 0.7165]], "relaxed_in": "r²SCAN", "starting_structure": "a calculated one from the Materials Project"}, "values": {"formation_energy_with_its_atom_put_in_its_element_eV": 6.61, "the_same_with_no_atom_moved_eV": 6.77, "element_as": "O₂ molecules", "change_of_net_moment_muB": 0.0}, "ground_state": {"method": "r²SCAN", "program": "dft", "energy_above_hull_meV_per_atom": 21, "magnetic_order": "antiferromagnetic"}, "notes_on_the_results": {"notes": ["Of the sites that DFT relaxed, the cheapest is O1.", "Relaxing moves the nearest atoms: 6 Gd by 0.06 Å outwards on average.", "The crystal's gap in r²SCAN is 3.99 eV, and the vacancy leaves 2.0 electrons in it, about 2.9 eV above the valence band.", "A learned potential (PET-OMat) gave DFT its first guesses, and found no other low minimum by pushing the atoms around this vacancy. Also relaxed: O3, 0.09 eV higher (its largest move is Gd's 0.08 Å and its highest filled level lies about 3.0 eV above the valence band); O5, 0.25 eV higher (its largest move is Gd's 0.06 Å and its highest filled level lies about 3.2 eV above the valence band); O4, 0.25 eV higher (its largest move is O's 0.06 Å and its highest filled level lies about 3.0 eV above the valence band); O2, 0.31 eV higher.", "The remaining notes are on the crystal's structure and ground state.", "The crystal lies 21 meV per atom above another structure of this formula, a measured one (COD 4004084) in space group Ia-3."]}, "run_times": {"this_property": ["The learned potential PET-OMat, relaxations of a supercell with a vacancy (119 atoms, 5 defect positions): 2.4 min on 16 vCPUs (AMD EPYC).", "r²SCAN relaxation in a fixed cell, 7 runs (4 k-points, spin-polarised): from 1.8 min (120 atoms, 4 steps) to 4.7 min (119 atoms, 11 steps) on 16 vCPUs (AMD EPYC), summing to 26 min.", "r²SCAN single point, 8 runs (spin-polarised): from 17 s (30 atoms, 48 k-points) to 3.7 min (119 atoms, 12 k-points) on 16 vCPUs (AMD EPYC), summing to 13 min.", "r²SCAN single point (30 atoms, 16 k-points, spin-polarised): 25 s on 4 vCPUs (AMD EPYC).", "Together these used 11 vCPU-hours.", "Its runs, timed or not, include those on the perfect crystal, but not any shared ones behind its element's energy."]}}